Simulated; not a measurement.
{"series": "Wet etching by water, with 3 further water molecules: Sn(OH)₃ bound to a metal through O", "what_changes": "the group that leaves", "about": "These values are gathered from the members' own records, and the series may have further members that aren't given here. A pair of members is compared in the methods that have both. The methods disagree on it if two put it in opposite orders, each by more than any stated margin, and it's otherwise too close to tell if one is within that margin. Signs are counted likewise. A percentage is null where the mean size is within the margin. Agreement between methods doesn't show that they're right.", "quantities": [{"quantity": "the free-energy barrier at 25 °C, in kJ/mol, as the largest rise from the separate reactants, their complex or an intermediate", "methods_and_checks": ["Each cluster is a free molecule, whose name gives the bond that breaks after a dash, or as atoms 1 and 2 of its SMILES, and one step's rate isn't a film's etch rate. The functionals' values are def2-TZVPD single points by PySCF 2.15.1, in SMD water unless another continuum is named, on B3LYP-D4's structures, which a learned potential proposed, and with B3LYP-D4's vibrations. Any CCSD(T) is Psi4 1.11's DLPNO, with MP2's correction to the basis limit and ωB97M-V's solvation. The separate reactants are the cluster alone, and the etchant with its waters, each at 1 mol/L but for water, which is pure. Every method's barrier is along the path whose top is the lowest found by ωB97M-V, though it may start from a minimum beside that path, and every method's highest free energy is on that same path, which needn't be the lowest by the other methods. These calculations missed their check against measurements. ωB97M-V's barriers are 13 kJ/mol (17%) off on average for molecules in water, and order 49 of 53 clearly different pairs rightly, but its differences are about as far off as the measured ones are large. Against films' etch rates it's 27 kJ/mol (30%) off for Si, Ge and their compounds, and 44 (54%) too low for metals' oxides. It orders only 24 of 35 clear pairs of films rightly, and wrongly makes nitride faster than silica in dilute HF, and Ge slower than Si in H₂O₂.", "A metal starts with at most four neighbours here, fewer than it has in many solids, and so may react far more easily than its film. Its levels include its uptake of water, which is taken to be fast, so they aren't like for like with a nonmetal's. It can take up only the case's own few waters, which it shares with any second metal, so it may still have too few."], "members": [{"member": "Sn(OH)₃–OIn(OH)₂(H₂O)", "note": "Hydrolysis.", "ωB97M-V": 43.1, "PBE0-D3(BJ)": 47.3, "r²SCAN-D4": 44.9, "LC-ωPBE-D3(BJ)": 46.5, "ωB97M-V in C-PCM": 41.7}, {"member": "Sn(OH)₃–OGa(OH)₂(H₂O)", "note": "Hydrolysis.", "ωB97M-V": 54.2, "PBE0-D3(BJ)": 41.8, "r²SCAN-D4": 53.2, "LC-ωPBE-D3(BJ)": 50.5, "ωB97M-V in C-PCM": 51.8}, {"member": "Sn(OH)₃–OZn(OH)(H₂O)₂", "note": "Hydrolysis.", "ωB97M-V": 54.7, "PBE0-D3(BJ)": 42.1, "r²SCAN-D4": 53.6, "LC-ωPBE-D3(BJ)": 47.7, "ωB97M-V in C-PCM": 53.0}, {"member": "Sn(OH)₃–OSn(OH)₃", "note": "Hydrolysis.", "ωB97M-V": 47.2, "PBE0-D3(BJ)": 44.1, "r²SCAN-D4": 47.0, "LC-ωPBE-D3(BJ)": 48.0, "ωB97M-V in C-PCM": 48.2}], "agreement": {"margin": 4.0, "all methods": {"on_each_member's_sign": {"agree": 4, "disagree": 0}, "on_each_pair's_order": {"agree": 0, "disagree": 2, "too_close_to_tell": 4}}, "PBE0-D3(BJ) against ωB97M-V": {"on_each_member's_sign": {"agree": 4, "disagree": 0}, "on_each_pair's_order": {"agree": 0, "disagree": 2, "too_close_to_tell": 4}, "mean_difference": -5.98, "mean_absolute_difference_as_percent_of_the_mean_size": 16.2, "mean_absolute_difference_in_changes_between_members_as_percent_of_their_mean_size": 142.8}, "r²SCAN-D4 against ωB97M-V": {"on_each_member's_sign": {"agree": 4, "disagree": 0}, "on_each_pair's_order": {"agree": 4, "disagree": 0, "too_close_to_tell": 2}, "mean_difference": -0.125, "mean_absolute_difference_as_percent_of_the_mean_size": 2.1, "mean_absolute_difference_in_changes_between_members_as_percent_of_their_mean_size": 22.7}, "LC-ωPBE-D3(BJ) against ωB97M-V": {"on_each_member's_sign": {"agree": 4, "disagree": 0}, "on_each_pair's_order": {"agree": 0, "disagree": 0, "too_close_to_tell": 6}, "mean_difference": -1.63, "mean_absolute_difference_as_percent_of_the_mean_size": 7.5, "mean_absolute_difference_in_changes_between_members_as_percent_of_their_mean_size": 85.4}, "ωB97M-V in C-PCM against ωB97M-V": {"on_each_member's_sign": {"agree": 4, "disagree": 0}, "on_each_pair's_order": {"agree": 4, "disagree": 0, "too_close_to_tell": 2}, "mean_difference": -1.13, "mean_absolute_difference_as_percent_of_the_mean_size": 3.3, "mean_absolute_difference_in_changes_between_members_as_percent_of_their_mean_size": 25.1}}}, {"quantity": "the path's highest free energy above the separate reactants at 25 °C, in kJ/mol", "methods_and_checks": ["Each cluster is a free molecule, whose name gives the bond that breaks after a dash, or as atoms 1 and 2 of its SMILES, and one step's rate isn't a film's etch rate. The functionals' values are def2-TZVPD single points by PySCF 2.15.1, in SMD water unless another continuum is named, on B3LYP-D4's structures, which a learned potential proposed, and with B3LYP-D4's vibrations. Any CCSD(T) is Psi4 1.11's DLPNO, with MP2's correction to the basis limit and ωB97M-V's solvation. The separate reactants are the cluster alone, and the etchant with its waters, each at 1 mol/L but for water, which is pure. Every method's barrier is along the path whose top is the lowest found by ωB97M-V, though it may start from a minimum beside that path, and every method's highest free energy is on that same path, which needn't be the lowest by the other methods. These calculations missed their check against measurements. ωB97M-V's barriers are 13 kJ/mol (17%) off on average for molecules in water, and order 49 of 53 clearly different pairs rightly, but its differences are about as far off as the measured ones are large. Against films' etch rates it's 27 kJ/mol (30%) off for Si, Ge and their compounds, and 44 (54%) too low for metals' oxides. It orders only 24 of 35 clear pairs of films rightly, and wrongly makes nitride faster than silica in dilute HF, and Ge slower than Si in H₂O₂.", "A metal starts with at most four neighbours here, fewer than it has in many solids, and so may react far more easily than its film. Its levels include its uptake of water, which is taken to be fast, so they aren't like for like with a nonmetal's. It can take up only the case's own few waters, which it shares with any second metal, so it may still have too few."], "members": [{"member": "Sn(OH)₃–OIn(OH)₂(H₂O)", "ωB97M-V": -52.3, "PBE0-D3(BJ)": -35.1, "r²SCAN-D4": -62.5, "LC-ωPBE-D3(BJ)": -45.0, "ωB97M-V in C-PCM": -64.5}, {"member": "Sn(OH)₃–OGa(OH)₂(H₂O)", "ωB97M-V": -17.8, "PBE0-D3(BJ)": -17.3, "r²SCAN-D4": -31.2, "LC-ωPBE-D3(BJ)": -15.1, "ωB97M-V in C-PCM": -27.9}, {"member": "Sn(OH)₃–OZn(OH)(H₂O)₂", "ωB97M-V": -50.0, "PBE0-D3(BJ)": -49.9, "r²SCAN-D4": -60.6, "LC-ωPBE-D3(BJ)": -52.9, "ωB97M-V in C-PCM": -59.6}, {"member": "Sn(OH)₃–OSn(OH)₃", "ωB97M-V": -48.9, "PBE0-D3(BJ)": -31.2, "r²SCAN-D4": -60.1, "LC-ωPBE-D3(BJ)": -43.3, "ωB97M-V in C-PCM": -55.4}], "agreement": {"margin": 4.0, "all methods": {"on_each_member's_sign": {"agree": 4, "disagree": 0}, "on_each_pair's_order": {"agree": 3, "disagree": 1, "too_close_to_tell": 2}}, "PBE0-D3(BJ) against ωB97M-V": {"on_each_member's_sign": {"agree": 4, "disagree": 0}, "on_each_pair's_order": {"agree": 3, "disagree": 0, "too_close_to_tell": 3}, "mean_difference": 8.88, "mean_absolute_difference_as_percent_of_the_mean_size": 21.0, "mean_absolute_difference_in_changes_between_members_as_percent_of_their_mean_size": 66.4}, "r²SCAN-D4 against ωB97M-V": {"on_each_member's_sign": {"agree": 4, "disagree": 0}, "on_each_pair's_order": {"agree": 3, "disagree": 0, "too_close_to_tell": 3}, "mean_difference": -11.4, "mean_absolute_difference_as_percent_of_the_mean_size": 26.9, "mean_absolute_difference_in_changes_between_members_as_percent_of_their_mean_size": 9.8}, "LC-ωPBE-D3(BJ) against ωB97M-V": {"on_each_member's_sign": {"agree": 4, "disagree": 0}, "on_each_pair's_order": {"agree": 3, "disagree": 0, "too_close_to_tell": 3}, "mean_difference": 3.18, "mean_absolute_difference_as_percent_of_the_mean_size": 10.9, "mean_absolute_difference_in_changes_between_members_as_percent_of_their_mean_size": 32.0}, "ωB97M-V in C-PCM against ωB97M-V": {"on_each_member's_sign": {"agree": 4, "disagree": 0}, "on_each_pair's_order": {"agree": 3, "disagree": 0, "too_close_to_tell": 3}, "mean_difference": -9.6, "mean_absolute_difference_as_percent_of_the_mean_size": 22.7, "mean_absolute_difference_in_changes_between_members_as_percent_of_their_mean_size": 16.8}}}, {"quantity": "the free energy of the whole reaction with the neutral reagent, between separate molecules with no explicit water at 25 °C, in kJ/mol", "methods_and_checks": ["Each cluster is a free molecule, whose name gives the bond that breaks after a dash, or as atoms 1 and 2 of its SMILES, and one step's rate isn't a film's etch rate. The functionals' values are def2-TZVPD single points by PySCF 2.15.1, in SMD water unless another continuum is named, on B3LYP-D4's structures, which a learned potential proposed, and with B3LYP-D4's vibrations. Any CCSD(T) is Psi4 1.11's DLPNO, with MP2's correction to the basis limit and ωB97M-V's solvation. The separate reactants are the cluster alone, and the etchant with its waters, each at 1 mol/L but for water, which is pure.", "Against eight measured equilibria, ωB97M-V's net reactions are 28 kJ/mol (109%) too favourable for the four in which HF replaces a borate's OH, and 6 (47%) off on average for the rest."], "members": [{"member": "Sn(OH)₃–OIn(OH)₂(H₂O)", "ωB97M-V": -1.9, "PBE0-D3(BJ)": 1.1, "r²SCAN-D4": 1.7, "LC-ωPBE-D3(BJ)": -0.6, "CCSD(T)": 2.1, "ωB97M-V in C-PCM": 3.3}, {"member": "Sn(OH)₃–OGa(OH)₂(H₂O)", "ωB97M-V": -2.6, "PBE0-D3(BJ)": 0.6, "r²SCAN-D4": 1.3, "LC-ωPBE-D3(BJ)": -0.8, "CCSD(T)": -0.9, "ωB97M-V in C-PCM": 2.8}, {"member": "Sn(OH)₃–OZn(OH)(H₂O)₂", "ωB97M-V": -2.0, "PBE0-D3(BJ)": 2.0, "r²SCAN-D4": 3.6, "LC-ωPBE-D3(BJ)": -1.9, "CCSD(T)": -0.9, "ωB97M-V in C-PCM": 9.4}, {"member": "Sn(OH)₃–OSn(OH)₃", "ωB97M-V": -12.3, "PBE0-D3(BJ)": -11.3, "r²SCAN-D4": -11.2, "LC-ωPBE-D3(BJ)": -11.4, "CCSD(T)": -8.0, "ωB97M-V in C-PCM": -9.2}], "agreement": {"margin": 4.0, "all methods": {"on_each_member's_sign": {"agree": 1, "disagree": 0, "too_close_to_tell": 3}, "on_each_pair's_order": {"agree": 3, "disagree": 0, "too_close_to_tell": 3}}, "PBE0-D3(BJ) against ωB97M-V": {"on_each_member's_sign": {"agree": 1, "disagree": 0, "too_close_to_tell": 3}, "on_each_pair's_order": {"agree": 3, "disagree": 0, "too_close_to_tell": 3}, "mean_difference": 2.8, "mean_absolute_difference_as_percent_of_the_mean_size": 59.6, "mean_absolute_difference_in_changes_between_members_as_percent_of_their_mean_size": 28.9}, "r²SCAN-D4 against ωB97M-V": {"on_each_member's_sign": {"agree": 1, "disagree": 0, "too_close_to_tell": 3}, "on_each_pair's_order": {"agree": 3, "disagree": 0, "too_close_to_tell": 3}, "mean_difference": 3.55, "mean_absolute_difference_as_percent_of_the_mean_size": 75.5, "mean_absolute_difference_in_changes_between_members_as_percent_of_their_mean_size": 43.4}, "LC-ωPBE-D3(BJ) against ωB97M-V": {"on_each_member's_sign": {"agree": 1, "disagree": 0, "too_close_to_tell": 3}, "on_each_pair's_order": {"agree": 3, "disagree": 0, "too_close_to_tell": 3}, "mean_difference": 1.03, "mean_absolute_difference_as_percent_of_the_mean_size": 21.8, "mean_absolute_difference_in_changes_between_members_as_percent_of_their_mean_size": 17.3}, "CCSD(T) against ωB97M-V": {"on_each_member's_sign": {"agree": 1, "disagree": 0, "too_close_to_tell": 3}, "on_each_pair's_order": {"agree": 3, "disagree": 0, "too_close_to_tell": 3}, "mean_difference": 2.78, "mean_absolute_difference_as_percent_of_the_mean_size": 59.0, "mean_absolute_difference_in_changes_between_members_as_percent_of_their_mean_size": 37.4}, "ωB97M-V in C-PCM against ωB97M-V": {"on_each_member's_sign": {"agree": 1, "disagree": 0, "too_close_to_tell": 3}, "on_each_pair's_order": {"agree": 3, "disagree": 0, "too_close_to_tell": 3}, "mean_difference": 6.28, "mean_absolute_difference_as_percent_of_the_mean_size": 133.5, "mean_absolute_difference_in_changes_between_members_as_percent_of_their_mean_size": 78.9}}}]}